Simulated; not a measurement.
{"formula": "La2Ni3CuSb4", "space_group": "P-4m2", "property": "Mössbauer parameters", "of": {"nucleus": "121Sb"}, "method": {"name": "r²SCAN", "program": "dft", "known_error": "In our tests its isomer shifts missed 16 measured ones by 0.5 mm/s on average, and its quadrupole couplings missed 83 measured ones of various elements, three of them Sb's, by 10% in the median."}, "notes": ["The parameters are for atoms at rest. Velocities are for the γ ray of 37.13 keV. The coupling is eQVzz, for the ground level's tabulated quadrupole moment Q of −543 mb (Stone, IAEA, INDC(NDS)-0833, 2021). A site's number counts its element's sites in the structure's order.", "The isomer shift is against InSb, from the density at the nucleus by a straight line that is fitted to the measured shifts of 16 sites. In our tests that line put InSb itself at +0.47 mm/s, and not at zero. How well it ranks similar crystals hasn't been tested.", "Spin–orbit coupling is left out, which can move the gradients at and beside Sb. In our tests it moved some heavy elements' by next to nothing, and Bi's in Bi₂Se₃ by over half.", "Where the asymmetry is near 1, the signs and Vzz's axis say little."], "values": {"sites": {"Sb1": {"isomer_shift_mm_per_s": 0.41, "quadrupole_coupling_mm_per_s": 8.58, "Vzz_1e21_V_per_m2": -19.6, "asymmetry": 0, "Vzz_axis": "along c"}, "Sb2": {"isomer_shift_mm_per_s": 0.36, "quadrupole_coupling_mm_per_s": 8.74, "Vzz_1e21_V_per_m2": -19.9, "asymmetry": 0, "Vzz_axis": "along c"}, "Sb3": {"isomer_shift_mm_per_s": 2.08, "quadrupole_coupling_mm_per_s": 1.42, "Vzz_1e21_V_per_m2": -3.24, "asymmetry": 0.83, "Vzz_axis": "at right angles to c"}}, "mean_isomer_shift_mm_per_s": 1.23}, "structure": {"cell": {"a": 4.523, "c": 10.036}, "sites": [["La", "2g", 0, 0.5, 0.2413], ["Ni", "1a", 0, 0, 0], ["Ni", "2g", 0, 0.5, 0.6178], ["Cu", "1b", 0.5, 0.5, 0], ["Sb", "1c", 0.5, 0.5, 0.5], ["Sb", "1d", 0, 0, 0.5], ["Sb", "2g", 0, 0.5, 0.87]], "relaxed_in": "r²SCAN", "starting_structure": "a calculated one from the Alexandria database"}, "ground_state": {"method": "r²SCAN", "program": "dft", "energy_above_hull_meV_per_atom": 8, "magnetic_order": "none"}, "notes_on_the_results": {"notes": ["By Löwdin's projections, Sb1's valence shell holds 1.62 s and 3.52 p electrons, of which the p orbital along the axis of Vzz holds 1.32 electrons, and the two across it 1.10 each on average; Sb2's valence shell holds 1.63 s and 3.52 p electrons, of which the p orbital along the axis of Vzz holds 1.32 electrons, and the two across it 1.10 each on average; Sb3's valence shell holds 1.56 s and 3.86 p electrons, of which the p orbital along the axis of Vzz holds 1.29 electrons, and the two across it 1.29 each on average. These counts move charge from anions to cations, so they compare only between sites with like neighbours, and to about 0.03 electron. In our tests such counts followed large changes of a gradient, but not always those of about 10%. In a few test crystals an s electron was worth about −19 mm/s of shift, and a p electron +1."]}, "run_times": {"this_property": ["r²SCAN single point with electric field gradients, 2 runs (10 atoms): 24 s (968 k-points) and 42 s (1,960 k-points) on 16 vCPUs (AMD EPYC).", "r²SCAN single point (10 atoms, 432 k-points): 55 s on 4 vCPUs (AMD EPYC).", "Together these used 21 vCPU-minutes."]}}